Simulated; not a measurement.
{"formula": "Rb2CuMnI6", "space_group": "Cm", "property": "electric field gradients and quadrupole couplings", "method": {"name": "r²SCAN+U+rVV10 (U = 1.7 eV on Mn)", "program": "dft", "known_error": "In our tests on 74 crystals, none a known magnet or with a U, 83 quadrupole couplings lay typically 10% from the measured ones, but small ones can be far off, and in four salts with nearly degenerate d orbitals Fe's Mössbauer splittings were mostly 1.6 to 3 times too large."}, "notes": ["The gradients are for atoms at rest. Vzz is the tensor's principal value of largest size. A coupling is the size of eQVzz/h, for the isotope's tabulated quadrupole moment Q (Stone, IAEA, INDC(NDS)-0833, 2021). A site's number counts its element's sites in the structure's order.", "Spin–orbit coupling is left out, which can move the gradients at and beside I. In our tests it moved some heavy elements' by next to nothing, and Bi's in Bi₂Se₃ by over half.", "The gradients are those of the magnetic state, whose order, uneven filling of the orbitals or slight distortion can give a site a gradient or an asymmetry that the structure's symmetry forbids. Where it makes a site's atoms differ, the largest is given. An NQR line leaves out the hyperfine field of that order, which would split it.", "The remaining notes are on the crystal's structure and ground state.", "r²SCAN binds monovalent Cu in halides too weakly against divalent Cu and the metal, by 0.3 to 0.5 eV for each Cu atom in our tests against measurement. So it makes the real CuCl, CuBr and CuI unstable, and halides with less Cu too stable.", "r²SCAN+U+rVV10 can choose the wrong magnetic order, or give one to a crystal that really has none."], "caution": "The crystal's structure or ground state is in some doubt; see the notes after the results.", "structure": {"cell": {"a": 13.264, "b": 8.042, "c": 8.823, "beta": 126.69}, "sites": [["Rb", "2a", 0, 0, 0], ["Rb", "2a", 0.4928, 0, 0.5278], ["Cu", "2a", 0.2333, 0, 0.6482], ["Mn", "2a", 0.7654, 0, 0.2692], ["I", "2a", 0.0265, 0, 0.6063], ["I", "2a", 0.4663, 0, 0.915], ["I", "4b", 0.2029, 0.2655, 0.4448], ["I", "4b", 0.2893, 0.2553, 0.0814]], "relaxed_in": "r²SCAN+U+rVV10 (U = 1.7 eV on Mn)", "starting_structure": "a calculated one from the Alexandria database"}, "values": {"sites": {"Rb1": {"Vzz_1e21_V_per_m2": 1.62, "asymmetry": 0.76, "isotope": "87Rb", "quadrupole_coupling_size_MHz": 5.23, "highest_NQR_line_MHz": 2.86}, "Rb2": {"Vzz_1e21_V_per_m2": -2.07, "asymmetry": 0.42, "isotope": "87Rb", "quadrupole_coupling_size_MHz": 6.67, "highest_NQR_line_MHz": 3.43}, "Cu": {"Vzz_1e21_V_per_m2": 2.83, "asymmetry": 0.62, "Vzz_axis": "along b", "isotope": "63Cu", "quadrupole_coupling_size_MHz": 15.0, "highest_NQR_line_MHz": 7.99}, "Mn": {"Vzz_1e21_V_per_m2": 3.58, "asymmetry": 0.13, "isotope": "55Mn", "quadrupole_coupling_size_MHz": 28.6, "highest_NQR_line_MHz": 8.55}, "I1": {"Vzz_1e21_V_per_m2": 33.2, "asymmetry": 0.38, "isotope": "127I", "quadrupole_coupling_size_MHz": 553, "highest_NQR_line_MHz": 161}, "I2": {"Vzz_1e21_V_per_m2": 38.1, "asymmetry": 0.02, "isotope": "127I", "quadrupole_coupling_size_MHz": 633, "highest_NQR_line_MHz": 190}, "I3": {"Vzz_1e21_V_per_m2": 49.3, "asymmetry": 0.07, "isotope": "127I", "quadrupole_coupling_size_MHz": 820, "highest_NQR_line_MHz": 246}, "I4": {"Vzz_1e21_V_per_m2": 36.2, "asymmetry": 0.13, "isotope": "127I", "quadrupole_coupling_size_MHz": 602, "highest_NQR_line_MHz": 180}}}, "ground_state": {"method": "r²SCAN+U+rVV10", "program": "dft", "energy_above_hull_meV_per_atom": 58, "magnetic_order": "ferromagnetic", "kind_of_order_is_decided_in_this_method": false}, "notes_on_the_results": {"notes": ["By Löwdin's projections, Cu's d orbitals hold 9.73 electrons, and dxy + dx²−y² − (dxz + dyz)/2 − dz² is +0.01, with z along the axis of Vzz. These counts move charge from anions to cations, so they compare only between sites with like neighbours, and to about 0.03 electron. A positive imbalance makes Vzz more positive, but uneven p orbitals, which aren't counted, often outweigh it.", "At Rb1, Rb2, Mn, I1, I2, I3 and I4, a coarser mesh of k-points may change the gradient by up to a quarter, or by 0.04 × 10²¹ V/m² where it is small.", "The remaining notes are on the crystal's structure and ground state.", "The crystal's relaxation moved far from the starting structure.", "The magnetic order is undecided, since the lowest states are too close to rank with confidence.", "The electrons with a U may settle in several states, and this is the lowest that a search found in this cell.", "The crystal comes out as a metal with its U, which suits insulators: a U favours moments, and an order of charges or orbitals that would open a gap can be missed.", "Spin–orbit coupling takes the ground state's density of states at the Fermi level from 0.10 to 0.12 per eV per atom."]}, "run_times": {"this_property": ["r²SCAN+U+rVV10 single point with electric field gradients, 2 runs (10 atoms, spin-polarised): 4.2 min (8×8×8 k-mesh) and 8.2 min (1,100 k-points) on 16 vCPUs (Intel Xeon).", "r²SCAN+U+rVV10 single point (10 atoms, 240 k-points, spin-polarised): 3.8 min on 16 vCPUs (Intel Xeon).", "Together these used 4.3 vCPU-hours."]}}